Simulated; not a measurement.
{"material": "amorphous SiO₂/largely crystalline HfO₂ with an oxide layer of 75% Ga and 25% Sm", "family": "dipole layers between amorphous silica and largely crystalline hafnia", "design": {"dopant": "Ga", "codopant": "Sm", "share": 25}, "added_cations_1e14_per_cm2": {"Ga": 5.44, "Sm": 1.81}, "method": "Learned potentials made this structure. NEP89 quenched the two films, and PET-MAD relaxed them, and then, with every mass set to 25 u, melted the middle of the stack at 5000 K, held it at 3200 K for 4.5 ps, cooled it to 1400 K in 9 ps and then to 100 K, and relaxed it. r²SCAN in our DFT code at 500 eV (PAW, Γ point, dipole correction) then relaxed it for up to 12 steps, towards 0.12 eV/Å. Atoms tagged 0 stayed where the potentials put them, and those tagged 2 moved as one body. The undoped stacks' and crystalline oxides' values were calculated beforehand in our DFT code, with the same PAW files. A threshold shift is the vacuum step of a blank, which is the same stack with a layer of HfO₂, less this stack's. The learned potential is poor for open 4f shells, so it melted Y in place of Sm, and only the DFT relaxation tells the two apart. There Sm is trivalent, with its 4f electrons held in the core, so their levels are left out of the gap.", "check_against_measurements": "This method missed its check: for six elements, differences between mean shifts were 0.32 V off, where 0.25 was allowed and predicting no change gives 0.44. That supports a large change's direction, and not its size. The other quantities are unchecked. No measured shift was compared for Ga. No measured shift was compared for Sm.", "limits": "There is no silicon channel, gate metal or fixed charge, and the layer was put at the interface by hand. The potentials have no explicit long-range electrostatics. PET-MAD's energies favour large dipoles more than r²SCAN's do, so it probably exaggerates differences between layers. The slab's free faces can set its gap. The melt's height is fixed by an assumed volume for each oxide, which the added thickness mostly repeats.", "note": "This is one small glass. Its step scatters from glass to glass by 0.6 to 1.2 V, depending on the layer, so only the mean of many is a prediction. A state's shares are as our DFT code divides it among the atoms, and another division would give other shares.", "caution": "Some of these results are doubtful; see the notes after them.", "zero_of_the_shifts": "The blank only adds HfO₂ to HfO₂, which should shift nothing, yet its vacuum step lies 0.26 ± 0.05 V from that of the stack with no layer, for an unknown cause. So the zero of these shifts is unsure by about that much, and those from the blank were mostly more negative than the measured ones. This layer's mean shift is negative from the blank and positive from the stack with no layer, so the calculation doesn't show which way it moves a threshold.", "threshold_shift_of_all_cells_V": {"mean": -0.118, "standard_error": 0.086, "cells": 127, "mean_from_the_stack_with_no_layer": 0.145}, "r2SCAN": {"vacuum_step_hafnia_less_silica_eV": -0.623, "slab_gap_eV": 3.953, "highest_filled_state_shares": {"O": 0.94, "Si": 0.0, "Hf": 0.01, "Ga": 0.05, "Sm": 0.0}, "lowest_empty_state_shares": {"O": 0.56, "Si": 0.05, "Hf": 0.22, "Ga": 0.13, "Sm": 0.05}, "threshold_shift_V": -1.167, "largest_force_left_eV_per_angstrom": 0.138, "dopants": {"Ga": {"effective_coordination_number": 4.15, "oxygen_bond_angstrom": 1.873, "share_of_its_oxygens_on_Si": 0.09, "share_of_its_oxygens_on_Hf": 0.73}, "Sm": {"effective_coordination_number": 5.12, "oxygen_bond_angstrom": 2.342, "share_of_its_oxygens_on_Si": 0.1, "share_of_its_oxygens_on_Hf": 0.7}}, "Si_O_Si_bridges": 47, "oxygens_on_one_Si": 2, "O_O_bonds": 0}, "structure_from_the_learned_potentials": {"cell_angstrom": [10.5, 10.5, 29.0], "elements": "O O Si O Si O Si O O O O Si O Si O O Si O O O O O O Si O O O O Si O O O Si Si Si O O Si O O Si O Si O O Si Si O O Si O Si Si O Si Si O O O O O O O O O O O Si O O Si Si Hf O O Hf O Hf Hf O O O O O O Hf O Hf O O O O O Hf Hf O Hf Hf O O Hf Hf O O Hf Hf Hf O O Hf O Hf O O O O O O Hf Hf O O O Hf O Hf O O O O O O O O O O O O Hf O O O Hf Hf O O O Ga O O Sm O Sm O O O Ga O Ga O Ga Ga Ga O", "tags": "11100011000100101010111111001111011110100100110001010000101110011011010122222211221222221121222212211121121121211122221212121121112111112112112111111111111111111111", "positions_angstrom": [[6.936, 2.495, 10.579], [3.393, 5.608, 10.244], [0.507, 6.271, 10.974], [10.055, 2.446, 9.135], [4.059, 4.326, 6.185], [10.076, 6.903, 7.976], [3.2, 6.139, 11.776], [8.006, 1.338, 12.634], [9.13, 8.247, 6.098], [6.52, 6.773, 7.939], [8.006, 0.011, 6.03], [4.349, 8.765, 10.8], [5.602, 4.932, 6.119], [1.937, 6.441, 5.877], [1.208, 7.315, 9.914], [5.473, 0.71, 6.767], [7.771, 5.103, 12.264], [7.048, 4.171, 8.171], [7.422, 6.715, 12.396], [9.766, 10.467, 7.883], [8.99, 0.398, 10.344], [5.581, 8.038, 10.09], [3.588, 9.542, 9.583], [3.038, 0.565, 9.497], [4.99, 3.812, 9.686], [9.863, 7.156, 11.641], [3.003, 5.303, 5.339], [2.064, 6.485, 7.502], [8.952, 0.206, 11.939], [9.218, 4.86, 12.929], [2.144, 3.434, 9.495], [4.073, 5.481, 12.938], [3.913, 1.186, 6.611], [8.372, 7.751, 11.568], [6.613, 3.87, 9.727], [4.703, 9.888, 11.971], [1.616, 5.93, 12.098], [9.46, 9.825, 6.393], [7.446, 4.95, 10.634], [7.665, 1.368, 8.224], [1.809, 9.397, 6.134], [8.073, 7.852, 9.964], [6.841, 5.403, 7.116], [6.835, 9.361, 8.143], [8.361, 9.231, 12.245], [0.607, 3.354, 10.05], [6.793, 7.977, 8.998], [0.389, 10.054, 5.609], [3.007, 0.001, 5.902], [4.218, 0.94, 11.997], [3.948, 2.685, 5.892], [3.509, 4.327, 9.266], [1.074, 7.456, 8.337], [0.328, 6.162, 5.572], [9.141, 1.09, 8.899], [9.542, 6.713, 6.45], [4.437, 1.694, 15.595], [3.537, 4.511, 7.665], [3.988, 1.443, 10.493], [5.361, 1.799, 12.705], [0.061, 4.876, 10.23], [3.166, 1.264, 8.057], [1.465, 8.93, 7.697], [0.771, 2.639, 11.523], [3.476, 7.743, 11.665], [2.218, 7.992, 5.372], [0.022, 0.322, 12.472], [6.817, 2.378, 12.208], [8.254, 5.712, 6.336], [1.594, 0.538, 10.267], [6.946, 0.243, 7.273], [1.252, 1.115, 11.764], [9.827, 8.761, 23.224], [2.823, 2.264, 21.655], [8.072, 4.668, 23.651], [8.075, 0.854, 22.136], [9.821, 2.266, 21.652], [4.574, 0.854, 22.139], [4.684, 4.973, 17.839], [8.061, 1.049, 19.987], [2.823, 7.512, 21.639], [1.075, 9.906, 23.656], [2.456, 9.328, 18.776], [8.078, 9.91, 23.657], [9.825, 4.984, 21.836], [6.325, 8.763, 23.228], [6.323, 10.239, 21.846], [1.076, 6.1, 22.119], [3.009, 7.542, 14.89], [8.049, 3.512, 19.344], [4.571, 9.909, 23.661], [2.844, 1.286, 17.964], [9.83, 7.512, 21.636], [2.825, 3.517, 23.237], [6.324, 3.52, 23.232], [8.072, 2.224, 23.608], [2.757, 2.612, 19.555], [9.823, 3.518, 23.234], [9.826, 10.238, 21.84], [4.571, 6.207, 19.983], [4.304, 10.326, 18.454], [8.229, 4.801, 17.764], [4.576, 2.222, 23.612], [4.613, 3.606, 19.487], [6.329, 7.442, 19.441], [1.075, 0.853, 22.134], [9.872, 2.415, 19.544], [1.102, 6.587, 19.997], [1.074, 7.464, 23.594], [9.671, 7.494, 19.569], [1.075, 4.662, 23.652], [9.712, 2.401, 16.127], [8.65, 4.291, 15.873], [4.79, 8.829, 19.657], [6.325, 4.985, 21.831], [8.077, 7.47, 23.59], [6.32, 2.265, 21.652], [2.826, 4.982, 21.838], [3.008, 7.475, 19.34], [8.075, 6.103, 22.117], [9.784, 6.028, 18.15], [4.576, 4.666, 23.653], [8.051, 6.306, 20.02], [2.824, 8.761, 23.227], [1.016, 1.118, 19.849], [8.091, 10.135, 18.456], [1.07, 2.219, 23.609], [9.99, 9.111, 18.35], [4.433, 7.078, 17.744], [6.23, 0.823, 18.068], [6.327, 7.515, 21.638], [7.978, 8.798, 19.894], [1.0, 3.739, 19.878], [4.52, 9.584, 16.536], [0.994, 1.267, 16.144], [1.469, 9.188, 16.249], [4.578, 7.469, 23.59], [4.06, 4.791, 15.902], [6.276, 2.41, 19.461], [2.824, 10.237, 21.843], [2.631, 4.004, 17.956], [4.522, 1.154, 20.02], [4.575, 6.101, 22.117], [1.009, 10.492, 17.788], [2.67, 0.936, 12.706], [6.569, 5.891, 17.976], [6.882, 8.608, 17.68], [6.123, 1.902, 16.28], [7.867, 1.568, 15.871], [5.803, 7.113, 15.025], [2.637, 2.917, 15.985], [0.566, 3.521, 15.005], [3.101, 9.725, 14.974], [1.944, 6.561, 17.696], [9.619, 1.06, 17.912], [6.871, 3.858, 12.878], [1.516, 7.284, 16.024], [0.123, 6.556, 15.204], [0.977, 5.093, 18.492], [6.165, 3.405, 17.474], [9.985, 5.007, 14.598], [4.305, 6.163, 14.624], [5.552, 8.003, 16.527], [10.172, 3.516, 17.784]]}, "structure_after_r2SCAN": {"cell_angstrom": [10.5, 10.5, 29.0], "elements": "O O Si O Si O Si O O O O Si O Si O O Si O O O O O O Si O O O O Si O O O Si Si Si O O Si O O Si O Si O O Si Si O O Si O Si Si O Si Si O O O O O O O O O O O Si O O Si Si Hf O O Hf O Hf Hf O O O O O O Hf O Hf O O O O O Hf Hf O Hf Hf O O Hf Hf O O Hf Hf Hf O O Hf O Hf O O O O O O Hf Hf O O O Hf O Hf O O O O O O O O O O O O Hf O O O Hf Hf O O O Ga O O Sm O Sm O O O Ga O Ga O Ga Ga Ga O", "tags": "11100011000100101010111111001111011110100100110001010000101110011011010122222211221222221121222212211121121121211122221212121121112111112112112111111111111111111111", "positions_angstrom": [[6.978, 2.526, 10.524], [3.353, 5.719, 10.006], [0.494, 6.264, 10.924], [10.055, 2.446, 9.135], [4.059, 4.326, 6.185], [10.076, 6.903, 7.976], [3.208, 5.963, 11.609], [8.083, 1.389, 12.561], [9.13, 8.247, 6.098], [6.52, 6.773, 7.939], [8.006, 0.011, 6.03], [4.295, 8.697, 10.802], [5.602, 4.932, 6.119], [1.937, 6.441, 5.877], [1.197, 7.363, 9.915], [5.473, 0.71, 6.767], [7.679, 5.084, 12.174], [7.048, 4.171, 8.171], [7.48, 6.706, 12.39], [9.766, 10.467, 7.883], [8.979, 0.353, 10.31], [5.572, 8.068, 10.089], [3.483, 9.469, 9.62], [3.039, 0.544, 9.507], [4.924, 3.735, 9.665], [9.9, 7.164, 11.65], [3.003, 5.303, 5.339], [2.064, 6.485, 7.502], [8.968, 0.195, 11.902], [9.161, 4.612, 12.545], [2.132, 3.425, 9.511], [4.104, 4.907, 12.381], [3.913, 1.186, 6.611], [8.407, 7.745, 11.565], [6.536, 3.874, 9.696], [4.509, 9.791, 12.049], [1.634, 5.839, 11.978], [9.46, 9.825, 6.393], [7.215, 5.045, 10.584], [7.665, 1.368, 8.224], [1.809, 9.397, 6.134], [8.073, 7.85, 9.965], [6.841, 5.403, 7.116], [6.835, 9.361, 8.143], [8.369, 9.23, 12.239], [0.576, 3.388, 10.021], [6.793, 7.977, 8.998], [0.389, 10.054, 5.609], [3.007, 0.001, 5.902], [4.213, 0.911, 12.05], [3.948, 2.685, 5.892], [3.479, 4.311, 9.236], [1.074, 7.456, 8.337], [0.328, 6.162, 5.572], [9.141, 1.09, 8.899], [9.542, 6.713, 6.45], [4.4, 0.533, 14.886], [3.537, 4.511, 7.665], [4.069, 1.318, 10.495], [5.45, 1.715, 12.633], [0.044, 4.92, 10.1], [3.166, 1.264, 8.057], [1.465, 8.93, 7.697], [0.696, 2.706, 11.504], [3.577, 7.584, 11.76], [2.218, 7.992, 5.372], [0.034, 0.31, 12.419], [6.853, 2.385, 12.147], [8.254, 5.712, 6.336], [1.6, 0.615, 10.275], [6.946, 0.243, 7.273], [1.225, 1.207, 11.763], [9.756, 7.695, 22.605], [2.752, 1.198, 21.036], [8.001, 3.602, 23.032], [8.005, -0.212, 21.517], [9.751, 1.2, 21.034], [4.503, -0.212, 21.52], [4.62, 3.93, 17.289], [7.99, -0.005, 19.384], [2.753, 6.446, 21.02], [1.004, 8.84, 23.037], [2.397, 8.305, 18.162], [8.007, 8.844, 23.038], [9.755, 3.919, 21.217], [6.255, 7.697, 22.609], [6.253, 9.173, 21.228], [1.006, 5.034, 21.5], [3.102, 6.514, 14.422], [7.971, 2.453, 18.752], [4.501, 8.844, 23.043], [2.797, 0.274, 17.315], [9.759, 6.446, 21.017], [2.755, 2.451, 22.618], [6.254, 2.455, 22.613], [8.002, 1.158, 22.989], [2.685, 1.572, 18.944], [9.753, 2.452, 22.616], [9.756, 9.173, 21.222], [4.499, 5.158, 19.368], [4.229, 9.285, 17.847], [8.188, 3.81, 17.248], [4.506, 1.156, 22.993], [4.542, 2.558, 18.922], [6.272, 6.404, 18.844], [1.004, -0.213, 21.516], [9.802, 1.367, 18.93], [1.041, 5.54, 19.398], [1.004, 6.398, 22.976], [9.622, 6.47, 18.961], [1.005, 3.596, 23.034], [9.606, 1.421, 15.52], [8.562, 3.357, 15.326], [4.734, 7.796, 19.052], [6.254, 3.92, 21.212], [8.007, 6.404, 22.971], [6.25, 1.199, 21.033], [2.756, 3.916, 21.22], [2.957, 6.466, 18.753], [8.005, 5.037, 21.498], [9.762, 5.015, 17.548], [4.506, 3.6, 23.034], [8.008, 5.241, 19.382], [2.754, 7.695, 22.608], [0.962, 0.08, 19.218], [8.058, 9.087, 17.875], [1.0, 1.153, 22.99], [9.962, 8.089, 17.761], [4.423, 6.064, 17.155], [6.177, -0.234, 17.454], [6.256, 6.449, 21.019], [7.942, 7.751, 19.321], [0.927, 2.696, 19.275], [4.582, 8.563, 15.952], [0.852, 0.295, 15.54], [1.505, 8.247, 15.621], [4.508, 6.403, 22.971], [4.058, 3.74, 15.318], [6.202, 1.352, 18.851], [2.754, 9.171, 21.224], [2.568, 2.999, 17.38], [4.452, 0.1, 19.4], [4.505, 5.035, 21.499], [0.946, 9.483, 17.149], [2.65, 1.106, 12.678], [6.491, 4.823, 17.419], [6.899, 7.541, 17.109], [6.042, 0.82, 15.7], [7.787, 0.576, 15.259], [5.903, 6.052, 14.513], [2.552, 1.886, 15.318], [0.432, 2.597, 14.392], [3.249, 8.754, 14.257], [1.954, 5.546, 17.137], [9.532, 0.032, 17.3], [6.782, 3.854, 12.826], [1.576, 6.354, 15.495], [0.116, 5.665, 14.79], [0.946, 4.083, 17.909], [6.029, 2.325, 16.883], [9.914, 4.163, 14.176], [4.382, 5.142, 14.168], [5.565, 6.981, 15.969], [10.08, 2.492, 17.196]]}, "notes_on_the_results": {"known_limit": "Where our DFT code holds a lanthanide's 4f shell in the core, it uses pslibrary's PAW files with an added f projector. That projector was set by agreement with VASP, so a repeat in VASP isn't wholly independent. "}, "run_times": ["melt and quench of 2 cells with the learned potential PET-MAD, 64 runs (164 atoms): 2,119 to 5,181 s each on 4 vCPUs (AMD EPYC, Intel Xeon).", "r²SCAN relaxation in our DFT code, 128 runs (164 atoms): 123 to 855 s each on 16 vCPUs (AMD EPYC, Intel Xeon).", "HSE06 single point in our DFT code, 4 runs (164 atoms): 440 to 937 s each on 16 vCPUs (AMD EPYC, Intel Xeon)."]}